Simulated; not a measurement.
{"material": "amorphous Ga₀.₇Zr₀.₃O₁.₆₅ on Si", "family": "amorphous insulators on silicon, germanium and other cubic channels", "design": {"channel": "Si", "host": "Ga", "guest": "Zr", "share": 0.3, "nitrogen": 0}, "what": "one periodic stack of amorphous Ga₀.₇Zr₀.₃O₁.₆₅ and Si(001), with two interfaces", "formula": "Ga32Zr14O92Si88", "method": "A stack is periodic, with two abrupt interfaces on Si(001), and has no native oxide, interlayer, hydrogen or fixed charge. The insulator has just enough extra anions to take the electrons of the faces' cut bonds. The insulator was melted and quenched between the faces by the learned potential PET-MAD, with every mass set to 25 u, under restraints that keep the channel whole, its back bonds free of anions, the anions apart and the film unpolarised. Then r²SCAN relaxed it for up to about eight steps at one k-point, with the channel's inner planes held, and lined up the two sides by the potentials at their atoms. The insulator's edges are medians over 6 cells of the glass alone, which PET-MAD quenched and r²SCAN relaxed. They are from PBE0 with 1/ε∞ of exact exchange, in one snapshot of PET-MAD's zero-point and 300 K vibrations. The channel's edges are HSE06's at r²SCAN's lattice, with the valence edge raised as spin–orbit coupling raises r²SCAN's. The code is our DFT code, but for the channel's lattice and spin–orbit shift and the glass's ε∞, which are VASP's.", "check_against_measurements": {"summary": "This method failed its check, against internal photoemission from one group on 12 channels and photoemission from seven groups on silicon. Between channels, a change in the insulator's conduction edge over the channel's valence edge was 0.68 eV off (root mean square), where 0.5 was allowed and predicting no change gives 0.70. A change of insulator was 0.69 eV off for electrons, against 0.64, and 0.87 for holes, against 0.92. Without silica, both were about twice as far off as predicting no change. Against internal photoemission, the conduction edges of insulators other than silica lay 0.5 eV too low on silicon, on average, and 0.5 eV too high on germanium. Barriers for holes were 0.7 eV too high on average, and Al₂O₃'s and HfO₂'s on silicon 0.9 to 2.3 eV too high. Nine of the alloy channels weren't compared, SiGe among them. The channel's gap, which the barrier for electrons subtracts, is unchecked, as are the density, the permittivity and the bonds.", "properties": {}}, "caveats": ["The potential feels no long-range field, and it sets where the ions near the interface end up, and so the interface's dipole. Melting eight pairs again in r²SCAN moved their mean barriers by up to 0.7 eV, and the standard errors leave that out.", "A stack has a gap if r²SCAN gives it over 0.3 eV at its one k-point. The others are averaged in, and the mean is unsound if they are the majority.", "By our own rule, a cell is partly crystallised if its cations' strongest Bragg peak is over half a perfect crystal's. Glassy ones have 0.15 to 0.4 of it, and some lie between.", "The hybrid's gaps of these glasses can miss those of real films by about 2 eV either way. Silica's is 9.9 eV against a measured 8.9 (Afanas'ev and Stesmans, 2000)."], "this_stack": {"electron_barrier_ev": -0.39, "hole_barrier_ev": 4.574, "r2scan_gap_at_one_k_point_ev": 0.259}, "mean_of_all_stacks": {"electron_barrier_ev": 0.064, "hole_barrier_ev": 4.121, "percent_with_a_gap": 60.0}, "partly_crystallised": false, "strongest_bragg_peak_of_the_cations": 0.262, "mean_atom_of_the_channel_faces": {"bonds_to_insulator_anions": 2.0, "bonds_to_insulator_cations": 0.0, "bonds_along_the_face": 0.0, "share_with_under_four_bonds": 0.0}, "largest_force_left_ev_angstrom": 0.124, "quench_ps": 14.1, "structure_from_learned_potential": {"lattice_angstrom": [[10.88, 0.0, 0.0], [0.0, 10.88, 0.0], [0.0, 0.0, 31.529]], "sites_fractional": [["Si", 0.0173, 0.0007, 0.4269], ["Si", 0.2124, 0.2166, 0.4257], ["Si", 0.9808, 0.4632, 0.4422], ["Si", 0.2554, 0.7551, 0.4239], ["Si", 0.4634, 0.959, 0.4335], ["Si", 0.7677, 0.2562, 0.4348], ["Si", 0.5131, 0.5072, 0.4339], ["Si", 0.7181, 0.7187, 0.4375], ["Si", 0.114, 0.3724, 0.3887], ["Si", 0.3726, 0.1153, 0.3894], ["Si", 0.1225, 0.8684, 0.3818], ["Si", 0.3756, 0.6132, 0.3875], ["Si", 0.6238, 0.3666, 0.3914], ["Si", 0.8682, 0.1143, 0.3892], ["Si", 0.6186, 0.8631, 0.3915], ["Si", 0.8744, 0.6173, 0.3964], ["Si", 0.9918, 0.2451, 0.3453], ["Si", 0.2497, 0.9986, 0.3431], ["Si", 0.9901, 0.7396, 0.3461], ["Si", 0.2448, 0.4939, 0.3456], ["Si", 0.4976, 0.2459, 0.347], ["Si", 0.7416, 0.9924, 0.3468], ["Si", 0.4966, 0.745, 0.345], ["Si", 0.7505, 0.4968, 0.3482], ["Si", 0.125, 0.125, 0.3019], ["Si", 0.375, 0.375, 0.3019], ["Si", 0.125, 0.625, 0.3019], ["Si", 0.375, 0.875, 0.3019], ["Si", 0.625, 0.125, 0.3019], ["Si", 0.875, 0.375, 0.3019], ["Si", 0.625, 0.625, 0.3019], ["Si", 0.875, 0.875, 0.3019], ["Si", 0.0, 0.0, 0.2588], ["Si", 0.25, 0.25, 0.2588], ["Si", 0.0, 0.5, 0.2588], ["Si", 0.25, 0.75, 0.2588], ["Si", 0.5, 0.0, 0.2588], ["Si", 0.75, 0.25, 0.2588], ["Si", 0.5, 0.5, 0.2588], ["Si", 0.75, 0.75, 0.2588], ["Si", 0.125, 0.375, 0.2157], ["Si", 0.375, 0.125, 0.2157], ["Si", 0.125, 0.875, 0.2157], ["Si", 0.375, 0.625, 0.2157], ["Si", 0.625, 0.375, 0.2157], ["Si", 0.875, 0.125, 0.2157], ["Si", 0.625, 0.875, 0.2157], ["Si", 0.875, 0.625, 0.2157], ["Si", 0.0, 0.25, 0.1725], ["Si", 0.25, 0.0, 0.1725], ["Si", 0.0, 0.75, 0.1725], ["Si", 0.25, 0.5, 0.1725], ["Si", 0.5, 0.25, 0.1725], ["Si", 0.75, 0.0, 0.1725], ["Si", 0.5, 0.75, 0.1725], ["Si", 0.75, 0.5, 0.1725], ["Si", 0.125, 0.125, 0.1294], ["Si", 0.375, 0.375, 0.1294], ["Si", 0.125, 0.625, 0.1294], ["Si", 0.375, 0.875, 0.1294], ["Si", 0.625, 0.125, 0.1294], ["Si", 0.875, 0.375, 0.1294], ["Si", 0.625, 0.625, 0.1294], ["Si", 0.875, 0.875, 0.1294], ["Si", 0.0039, 0.0022, 0.0847], ["Si", 0.2507, 0.2481, 0.0867], ["Si", 0.0008, 0.5029, 0.0865], ["Si", 0.2468, 0.7526, 0.0837], ["Si", 0.5036, 0.0015, 0.0874], ["Si", 0.7512, 0.2482, 0.0843], ["Si", 0.5004, 0.5029, 0.084], ["Si", 0.7513, 0.7467, 0.0862], ["Si", 0.1273, 0.3772, 0.045], ["Si", 0.3837, 0.1296, 0.0446], ["Si", 0.1347, 0.8903, 0.0383], ["Si", 0.3699, 0.6263, 0.0393], ["Si", 0.6353, 0.3831, 0.0407], ["Si", 0.8794, 0.1233, 0.04], ["Si", 0.6318, 0.8797, 0.0451], ["Si", 0.8791, 0.6266, 0.042], ["Si", 0.9936, 0.27, 0.0006], ["Si", 0.2959, 0.9961, 0.9936], ["Si", 0.9882, 0.7731, 0.0013], ["Si", 0.2648, 0.4713, 0.9967], ["Si", 0.4871, 0.2757, 0.0026], ["Si", 0.7763, 0.973, 0.9976], ["Si", 0.4871, 0.7769, 0.004], ["Si", 0.7865, 0.4786, 0.9953], ["O", 0.247, 0.8879, 0.6718], ["O", 0.3136, 0.6735, 0.8952], ["Ga", 0.0724, 0.178, 0.8366], ["O", 0.0442, 0.6262, 0.7989], ["Zr", 0.787, 0.1675, 0.5418], ["Ga", 0.6826, 0.6822, 0.7413], ["O", 0.2456, 0.2753, 0.471], ["O", 0.628, 0.6537, 0.7965], ["O", 0.7597, 0.7779, 0.4819], ["O", 0.1821, 0.6925, 0.463], ["Ga", 0.1536, 0.7511, 0.5148], ["Ga", 0.0358, 0.4812, 0.8368], ["Ga", 0.8244, 0.5304, 0.6189], ["O", 0.4578, 0.3848, 0.7287], ["O", 0.7462, 0.5245, 0.9492], ["Ga", 0.7961, 0.5478, 0.8951], ["O", 0.7226, 0.6964, 0.885], ["Zr", 0.3647, 0.4742, 0.8807], ["Zr", 0.8952, 0.0627, 0.6951], ["Ga", 0.4783, 0.1228, 0.5853], ["O", 0.3777, 0.6538, 0.7124], ["Ga", 0.5616, 0.0724, 0.8269], ["O", 0.7224, 0.4478, 0.8531], ["Ga", 0.8763, 0.8672, 0.5082], ["Ga", 0.6257, 0.9609, 0.7441], ["Ga", 0.9475, 0.7469, 0.7761], ["O", 0.9359, 0.402, 0.7986], ["Zr", 0.3529, 0.3343, 0.5154], ["O", 0.6935, 0.3853, 0.7713], ["O", 0.8709, 0.362, 0.4415], ["O", 0.6319, 0.3223, 0.6702], ["O", 0.8489, 0.2459, 0.7179], ["O", 0.8209, 0.8128, 0.8084], ["Ga", 0.1435, 0.9154, 0.7228], ["O", 0.3357, 0.7116, 0.6173], ["O", 0.3529, 0.8583, 0.442], ["O", 0.2784, 0.9411, 0.8404], ["O", 0.7393, 0.21, 0.4836], ["Ga", 0.0465, 0.4026, 0.5441], ["O", 0.5324, 0.1017, 0.8837], ["O", 0.8597, 0.449, 0.6695], ["O", 0.5682, 0.724, 0.9663], ["O", 0.2507, 0.8787, 0.5348], ["Ga", 0.4821, 0.5292, 0.6965], ["O", 0.0758, 0.0842, 0.7148], ["O", 0.7245, 0.9615, 0.8591], ["Zr", 0.3429, 0.33, 0.7763], ["Zr", 0.7894, 0.2913, 0.825], ["Ga", 0.0279, 0.1518, 0.6042], ["O", 0.8813, 0.8696, 0.9853], ["O", 0.0882, 0.3473, 0.7178], ["O", 0.9898, 0.7657, 0.5359], ["O", 0.4391, 0.2196, 0.6307], ["O", 0.0462, 0.612, 0.6826], ["Zr", 0.3148, 0.5422, 0.5918], ["Ga", 0.1683, 0.2084, 0.6927], ["O", 0.4644, 0.4966, 0.6401], ["Ga", 0.6689, 0.7945, 0.8387], ["O", 0.4947, 0.9948, 0.4825], ["Zr", 0.048, 0.4378, 0.6617], ["O", 0.8909, 0.3724, 0.9866], ["O", 0.6484, 0.5507, 0.7068], ["O", 0.1455, 0.039, 0.5977], ["Ga", 0.5696, 0.6853, 0.9121], ["O", 0.1906, 0.5129, 0.8578], ["O", 0.3078, 0.9397, 0.75], ["O", 0.0369, 0.899, 0.7819], ["O", 0.6137, 0.6127, 0.4484], ["O", 0.3893, 0.1609, 0.536], ["Zr", 0.1242, 0.644, 0.9077], ["O", 0.4489, 0.4317, 0.5629], ["O", 0.5538, 0.9245, 0.7968], ["O", 0.2135, 0.3908, 0.5543], ["O", 0.1038, 0.7721, 0.623], ["O", 0.5726, 0.0722, 0.7065], ["O", 0.1154, 0.1089, 0.439], ["O", 0.5175, 0.7984, 0.87], ["O", 0.3861, 0.8771, 0.9868], ["O", 0.0604, 0.3116, 0.8701], ["Ga", 0.3783, 0.9841, 0.5231], ["O", 0.981, 0.8895, 0.692], ["O", 0.7932, 0.2009, 0.8786], ["Ga", 0.2033, 0.6309, 0.7777], ["O", 0.63, 0.1993, 0.576], ["O", 0.4504, 0.4293, 0.8222], ["O", 0.9608, 0.2505, 0.5588], ["O", 0.2936, 0.0636, 0.9472], ["O", 0.9881, 0.4995, 0.5932], ["O", 0.2179, 0.5079, 0.6444], ["O", 0.3764, 0.3729, 0.9897], ["Ga", 0.7367, 0.3896, 0.7111], ["O", 0.1665, 0.7426, 0.7341], ["Zr", 0.248, 0.8964, 0.6065], ["O", 0.2081, 0.4771, 0.9455], ["Zr", 0.4865, 0.2187, 0.692], ["O", 0.4407, 0.1594, 0.7974], ["O", 0.2045, 0.1849, 0.8001], ["O", 0.7145, 0.0222, 0.955], ["Zr", 0.2212, 0.6923, 0.672], ["O", 0.3136, 0.2042, 0.7192], ["O", 0.848, 0.7038, 0.7294], ["Ga", 0.1533, 0.3163, 0.9199], ["O", 0.0564, 0.7046, 0.9622], ["O", 0.0171, 0.4727, 0.4924], ["O", 0.8645, 0.694, 0.6237], ["O", 0.9813, 0.9302, 0.4695], ["O", 0.1784, 0.6297, 0.5559], ["O", 0.5708, 0.806, 0.7258], ["O", 0.8901, 0.1024, 0.6346], ["Ga", 0.0208, 0.6768, 0.5852], ["Ga", 0.4073, 0.7931, 0.7496], ["Ga", 0.9706, 0.2961, 0.7547], ["Ga", 0.4119, 0.159, 0.9216], ["Zr", 0.8483, 0.0017, 0.8114], ["O", 0.0738, 0.2285, 0.9595], ["O", 0.4253, 0.9655, 0.5827], ["O", 0.5163, 0.5293, 0.9025], ["Zr", 0.5714, 0.374, 0.6083], ["O", 0.7166, 0.4567, 0.5862], ["O", 0.2351, 0.4679, 0.7719], ["O", 0.1099, 0.262, 0.6407], ["O", 0.9412, 0.1743, 0.7961], ["O", 0.3166, 0.2908, 0.8993], ["Ga", 0.3577, 0.7865, 0.8534], ["O", 0.3426, 0.7141, 0.799], ["O", 0.7947, 0.9837, 0.7443], ["O", 0.5292, 0.2156, 0.9581], ["O", 0.0918, 0.778, 0.8707], ["O", 0.7034, 0.1367, 0.8024], ["O", 0.0092, 0.0297, 0.8544], ["O", 0.4494, 0.4394, 0.4738], ["Ga", 0.1098, 0.905, 0.837], ["Ga", 0.6102, 0.4898, 0.8097], ["Ga", 0.3128, 0.0489, 0.794], ["O", 0.9633, 0.5449, 0.8863], ["Ga", 0.93, 0.7362, 0.6766], ["Ga", 0.6999, 0.0801, 0.9029], ["O", 0.8186, 0.998, 0.5393]]}, "structure_after_r2scan": {"lattice_angstrom": [[10.88, 0.0, 0.0], [0.0, 10.88, 0.0], [0.0, 0.0, 31.529]], "sites_fractional": [["Si", 0.0214, 0.0013, 0.4266], ["Si", 0.2124, 0.2182, 0.4253], ["Si", 0.9798, 0.4661, 0.4406], ["Si", 0.258, 0.7579, 0.4235], ["Si", 0.464, 0.9625, 0.4328], ["Si", 0.77, 0.2582, 0.4328], ["Si", 0.5163, 0.5098, 0.4327], ["Si", 0.7178, 0.7214, 0.4368], ["Si", 0.1147, 0.3739, 0.3888], ["Si", 0.3737, 0.1186, 0.3899], ["Si", 0.1244, 0.8693, 0.3816], ["Si", 0.3765, 0.6144, 0.3878], ["Si", 0.6255, 0.3681, 0.3909], ["Si", 0.8706, 0.114, 0.3895], ["Si", 0.6188, 0.8655, 0.3916], ["Si", 0.8748, 0.6197, 0.3968], ["Si", 0.9929, 0.2458, 0.3452], ["Si", 0.2513, 0.0002, 0.3431], ["Si", 0.991, 0.7406, 0.3459], ["Si", 0.2457, 0.4951, 0.3455], ["Si", 0.4986, 0.2472, 0.3466], ["Si", 0.7429, 0.9933, 0.3465], ["Si", 0.4971, 0.7462, 0.345], ["Si", 0.7521, 0.4983, 0.3478], ["Si", 0.125, 0.125, 0.3019], ["Si", 0.375, 0.375, 0.3019], ["Si", 0.125, 0.625, 0.3019], ["Si", 0.375, 0.875, 0.3019], ["Si", 0.625, 0.125, 0.3019], ["Si", 0.875, 0.375, 0.3019], ["Si", 0.625, 0.625, 0.3019], ["Si", 0.875, 0.875, 0.3019], ["Si", 0.0, 0.0, 0.2588], ["Si", 0.25, 0.25, 0.2588], ["Si", 0.0, 0.5, 0.2588], ["Si", 0.25, 0.75, 0.2588], ["Si", 0.5, 0.0, 0.2588], ["Si", 0.75, 0.25, 0.2588], ["Si", 0.5, 0.5, 0.2588], ["Si", 0.75, 0.75, 0.2588], ["Si", 0.125, 0.375, 0.2157], ["Si", 0.375, 0.125, 0.2157], ["Si", 0.125, 0.875, 0.2157], ["Si", 0.375, 0.625, 0.2157], ["Si", 0.625, 0.375, 0.2157], ["Si", 0.875, 0.125, 0.2157], ["Si", 0.625, 0.875, 0.2157], ["Si", 0.875, 0.625, 0.2157], ["Si", 0.0, 0.25, 0.1725], ["Si", 0.25, 0.0, 0.1725], ["Si", 0.0, 0.75, 0.1725], ["Si", 0.25, 0.5, 0.1725], ["Si", 0.5, 0.25, 0.1725], ["Si", 0.75, 0.0, 0.1725], ["Si", 0.5, 0.75, 0.1725], ["Si", 0.75, 0.5, 0.1725], ["Si", 0.125, 0.125, 0.1294], ["Si", 0.375, 0.375, 0.1294], ["Si", 0.125, 0.625, 0.1294], ["Si", 0.375, 0.875, 0.1294], ["Si", 0.625, 0.125, 0.1294], ["Si", 0.875, 0.375, 0.1294], ["Si", 0.625, 0.625, 0.1294], ["Si", 0.875, 0.875, 0.1294], ["Si", 0.0036, 0.0032, 0.0847], ["Si", 0.2501, 0.2496, 0.0866], ["Si", 0.0002, 0.5039, 0.0865], ["Si", 0.2464, 0.754, 0.0838], ["Si", 0.5028, 0.0027, 0.0875], ["Si", 0.7506, 0.2497, 0.0843], ["Si", 0.4997, 0.5033, 0.0841], ["Si", 0.7503, 0.748, 0.0864], ["Si", 0.1274, 0.3795, 0.0444], ["Si", 0.384, 0.132, 0.0445], ["Si", 0.1359, 0.8932, 0.0382], ["Si", 0.371, 0.6293, 0.0393], ["Si", 0.6359, 0.3863, 0.0405], ["Si", 0.8795, 0.126, 0.0401], ["Si", 0.6317, 0.8822, 0.0453], ["Si", 0.8794, 0.6292, 0.042], ["Si", 0.9923, 0.2739, 0.0009], ["Si", 0.2968, 0.9987, 0.9942], ["Si", 0.9875, 0.7778, 0.0026], ["Si", 0.2673, 0.4744, 0.9972], ["Si", 0.4879, 0.2785, 0.0031], ["Si", 0.7766, 0.9761, 0.9986], ["Si", 0.4872, 0.7806, 0.0044], ["Si", 0.787, 0.4829, 0.9959], ["O", 0.2479, 0.895, 0.6713], ["O", 0.3124, 0.6828, 0.8959], ["Ga", 0.0739, 0.1894, 0.8366], ["O", 0.0426, 0.6381, 0.7983], ["Zr", 0.7871, 0.1749, 0.5392], ["Ga", 0.6798, 0.6904, 0.7414], ["O", 0.2422, 0.2804, 0.4711], ["O", 0.6294, 0.6629, 0.7968], ["O", 0.7578, 0.7824, 0.4816], ["O", 0.1855, 0.6962, 0.4633], ["Ga", 0.1482, 0.7623, 0.513], ["Ga", 0.0378, 0.4929, 0.837], ["Ga", 0.8226, 0.5409, 0.6186], ["O", 0.4596, 0.392, 0.7289], ["O", 0.7465, 0.5307, 0.9494], ["Ga", 0.7956, 0.5586, 0.8961], ["O", 0.7213, 0.7061, 0.8845], ["Zr", 0.3615, 0.4819, 0.8825], ["Zr", 0.8981, 0.0724, 0.696], ["Ga", 0.4793, 0.129, 0.5836], ["O", 0.3789, 0.6601, 0.7111], ["Ga", 0.564, 0.0869, 0.8274], ["O", 0.7221, 0.4591, 0.8533], ["Ga", 0.8743, 0.8736, 0.5065], ["Ga", 0.6263, 0.9698, 0.7447], ["Ga", 0.9441, 0.7586, 0.7764], ["O", 0.938, 0.4143, 0.7991], ["Zr", 0.3519, 0.341, 0.5136], ["O", 0.6955, 0.3973, 0.7716], ["O", 0.8726, 0.3617, 0.444], ["O", 0.6313, 0.3308, 0.6701], ["O", 0.8499, 0.2565, 0.7181], ["O", 0.821, 0.8258, 0.8092], ["Ga", 0.1457, 0.9238, 0.7223], ["O", 0.3355, 0.7198, 0.6172], ["O", 0.3536, 0.8621, 0.4426], ["O", 0.2787, 0.9487, 0.8396], ["O", 0.7357, 0.2091, 0.4815], ["Ga", 0.0456, 0.4113, 0.5422], ["O", 0.5335, 0.112, 0.8837], ["O", 0.8583, 0.4584, 0.6691], ["O", 0.5695, 0.7295, 0.9662], ["O", 0.2459, 0.8886, 0.5347], ["Ga", 0.482, 0.5342, 0.6957], ["O", 0.0785, 0.093, 0.7152], ["O", 0.73, 0.9734, 0.8609], ["Zr", 0.344, 0.3401, 0.7765], ["Zr", 0.7917, 0.3039, 0.8262], ["Ga", 0.0273, 0.1605, 0.6036], ["O", 0.8799, 0.872, 0.9853], ["O", 0.0865, 0.3574, 0.717], ["O", 0.9865, 0.7737, 0.536], ["O", 0.4418, 0.2233, 0.6301], ["O", 0.0452, 0.6207, 0.6839], ["Zr", 0.3124, 0.5501, 0.5906], ["Ga", 0.1673, 0.2189, 0.6923], ["O", 0.4596, 0.4992, 0.6399], ["Ga", 0.6682, 0.8088, 0.8394], ["O", 0.4951, 0.9997, 0.4823], ["Zr", 0.0461, 0.448, 0.6609], ["O", 0.8901, 0.376, 0.9858], ["O", 0.6476, 0.5604, 0.7062], ["O", 0.1465, 0.0478, 0.5991], ["Ga", 0.5686, 0.6956, 0.9122], ["O", 0.1942, 0.5274, 0.855], ["O", 0.3101, 0.9491, 0.7497], ["O", 0.0379, 0.9076, 0.7817], ["O", 0.6151, 0.6148, 0.4489], ["O", 0.3876, 0.167, 0.5354], ["Zr", 0.1229, 0.6538, 0.9086], ["O", 0.4464, 0.4382, 0.563], ["O", 0.5658, 0.9369, 0.7988], ["O", 0.2117, 0.4016, 0.5538], ["O", 0.102, 0.78, 0.6233], ["O", 0.5713, 0.0801, 0.7072], ["O", 0.1187, 0.109, 0.4402], ["O", 0.5161, 0.8084, 0.87], ["O", 0.387, 0.8802, 0.9858], ["O", 0.0645, 0.323, 0.8701], ["Ga", 0.3758, 0.9903, 0.5216], ["O", 0.9823, 0.8975, 0.6928], ["O", 0.7933, 0.2125, 0.8793], ["Ga", 0.2028, 0.639, 0.7785], ["O", 0.6303, 0.2077, 0.5748], ["O", 0.4497, 0.4365, 0.8225], ["O", 0.9596, 0.2584, 0.5586], ["O", 0.2933, 0.0678, 0.9474], ["O", 0.9855, 0.5085, 0.5927], ["O", 0.2141, 0.5175, 0.6433], ["O", 0.3763, 0.3742, 0.9883], ["Ga", 0.7353, 0.3986, 0.711], ["O", 0.1735, 0.7513, 0.734], ["Zr", 0.2497, 0.9038, 0.6052], ["O", 0.2118, 0.4837, 0.9444], ["Zr", 0.4859, 0.2255, 0.6915], ["O", 0.4428, 0.1668, 0.7961], ["O", 0.207, 0.1939, 0.8003], ["O", 0.7145, 0.026, 0.9556], ["Zr", 0.2202, 0.7007, 0.6713], ["O", 0.3126, 0.216, 0.7184], ["O", 0.845, 0.7156, 0.7297], ["Ga", 0.1542, 0.321, 0.9212], ["O", 0.0548, 0.7104, 0.9623], ["O", 0.0173, 0.4827, 0.4912], ["O", 0.864, 0.703, 0.6245], ["O", 0.9895, 0.9289, 0.47], ["O", 0.178, 0.6427, 0.5558], ["O", 0.5678, 0.8156, 0.7274], ["O", 0.893, 0.1105, 0.6358], ["Ga", 0.0208, 0.6861, 0.5845], ["Ga", 0.4025, 0.7985, 0.7479], ["Ga", 0.9704, 0.3092, 0.7549], ["Ga", 0.4113, 0.1648, 0.9227], ["Zr", 0.8486, 0.0142, 0.8127], ["O", 0.0701, 0.232, 0.9587], ["O", 0.4245, 0.9719, 0.5818], ["O", 0.5156, 0.5401, 0.9003], ["Zr", 0.5698, 0.38, 0.6072], ["O", 0.7121, 0.4688, 0.5869], ["O", 0.2362, 0.4772, 0.7705], ["O", 0.1076, 0.2719, 0.6405], ["O", 0.9432, 0.1867, 0.7961], ["O", 0.3158, 0.2962, 0.8991], ["Ga", 0.3566, 0.7936, 0.8538], ["O", 0.3429, 0.7234, 0.7989], ["O", 0.7945, 0.9952, 0.7447], ["O", 0.5312, 0.2202, 0.958], ["O", 0.0917, 0.7884, 0.8713], ["O", 0.7058, 0.1507, 0.8032], ["O", 0.0102, 0.0404, 0.8534], ["O", 0.4522, 0.4418, 0.4733], ["Ga", 0.1098, 0.9136, 0.8371], ["Ga", 0.6087, 0.4998, 0.8105], ["Ga", 0.3138, 0.058, 0.7939], ["O", 0.9633, 0.5557, 0.8858], ["Ga", 0.93, 0.7452, 0.6769], ["Ga", 0.6999, 0.0922, 0.9051], ["O", 0.8222, 0.006, 0.5386]]}, "definitions": "The barrier for holes is the channel's valence edge less the insulator's, and that for electrons is the insulator's conduction edge less the channel's. By our own rule, the glass's valence edge passes over one filled level for every 20 anions, which in oxides usually puts it 0.2 to 0.7 eV under the highest, and with nitrogen can put it further. Its conduction edge passes over up to as many empty levels that are spread over fewer than ten atoms.", "run_times": ["r²SCAN and HSE06 on the channel's crystal in our DFT code (8 atoms): 26 s on 16 vCPUs (Intel Xeon).", "melt, quench and vibrations of the glass with PET-MAD, 6 runs (114 atoms): 2,698 to 2,878 s each on 4 vCPUs (AMD EPYC).", "r²SCAN relaxation of the glass in our DFT code, 6 runs (114 atoms): 90 to 799 s each on 16 vCPUs (AMD EPYC, Intel Xeon).", "levels of the glass in our DFT code, once with HSE06 and twice with dielectric-dependent PBE0, 6 runs (114 atoms): 331 to 737 s each on 16 vCPUs (AMD EPYC, Intel Xeon).", "melt and quench of the insulator on the channel with PET-MAD, 10 runs (226 atoms): 751 to 1,454 s each on 16 vCPUs (AMD EPYC, Intel Xeon).", "r²SCAN relaxation of the stack in our DFT code, 10 runs (226 atoms): 210 to 406 s each on 16 vCPUs (AMD EPYC, Intel Xeon)."]}